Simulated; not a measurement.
{"formula": "Ta2VSe6", "space_group": "C2/m", "property": "orbital make-up of the electronic states", "method": {"name": "r²SCAN+rVV10, with Löwdin's projections of the states", "program": "our DFT code", "known_error": "In our tests on 61 crystals, our DFT code and VASP agreed within 0.05 eV on a centre and 1 point on a share nine times in ten, but another choice of orbitals often changes a share by 10 to 60% of itself, and typically moves a centre by 0.1 eV, or by 0.3 for an early metal's d and 0.7 for a metal's p."}, "notes": ["Our DFT code projects the states on free atoms' orbitals, made orthogonal by Löwdin's method, and our own script averages over energy, so counts and shares are approximate.", "A shell's centre is the mean energy of the middle 80% of its filled states, over all its element's atoms, and its marks are the means around their 10% and 90% points. Its count includes its share of the bonds, so a formally empty shell has one too.", "Energies are from the Fermi level, and states are counted down to −17 eV. A shell may have gaps between its marks, so its centre is a mean and needn't be a level. Weight in a distant band can pull a mark far out, and the centre too.", "Densities of states are of both spins, and are converged to about 5%, except beside narrow peaks and in dips. Those at the Fermi level are averaged over about 0.1 eV, so beside a steep edge they take in its tail.", "The rest of the states lies in shells that aren't named, such as most elements' outer s, or in no orbital, as between the atoms. Most metals' empty p shells aren't projected on, so their neighbours' counts and shares take in part of that weight.", "These states are calculated without spin–orbit coupling, which would split Se 4p and Ta 5d.", "The remaining notes are on the crystal's structure and ground state.", "Without a U, r²SCAN+rVV10 can turn an insulating sulfide or selenide with moments into a metal, as r²SCAN did GaV₄S₈ in our tests, though most such metals had no gap in HSE06 either.", "r²SCAN+rVV10 can give a metal moments that are too large, or that the real one lacks, and can choose the wrong order."], "caution": "The crystal's structure or ground state is in some doubt; see the notes after the results.", "values": {"filled_shells": {"Ta 5d": {"electrons_per_atom": 3.7, "centre_eV": null, "lower_mark_eV": null, "upper_mark_eV": -1.2}, "V 3d": {"electrons_per_atom": 3.8, "centre_eV": -1.58, "lower_mark_eV": -4.5, "upper_mark_eV": -0.2}, "Se 4p": {"electrons_per_atom": 4.4, "centre_eV": -3.22, "lower_mark_eV": -5.2, "upper_mark_eV": -1.3}}, "states_at_the_fermi_level_per_eV_per_atom": 0.21, "mean_states_per_eV_per_atom_in_ranges_from_the_fermi_level": {"−1.5 to 0 eV": 0.44, "−0.3 to 0 eV": 0.36, "0 to 0.3 eV": 0.15, "0 to 1.5 eV": 0.37}, "shares_at_the_fermi_level_percent": {"V 3d": 53, "Se 4p": 27, "Ta 5d": 17, "the rest": 2}, "states_at_the_fermi_level_per_eV_per_atom_of_its_element": {"Ta 5d": 0.17, "V 3d": 1.03, "Se 4p": 0.087}}, "structure": {"cell": {"a": 16.34, "b": 3.529, "c": 7.545, "beta": 108.63}, "sites": [["Ta", "4i", 0.3499, 0, 0.6862], ["V", "2a", 0, 0, 0], ["Se", "4i", 0.1649, 0, 0.0792], ["Se", "4i", 0.1719, 0, 0.577], ["Se", "4i", 0.5059, 0, 0.7521]], "relaxed_in": "r²SCAN+rVV10", "starting_structure": "a calculated one from the Alexandria database"}, "ground_state": {"method": "r²SCAN+rVV10", "program": "our DFT code", "energy_above_hull_meV_per_atom": 0, "magnetic_order": "antiferromagnetic"}, "notes_on_the_results": {"notes": ["Part of Ta 5d lies far down, among the s bands, which pull its lower mark down to −9.4 eV, and can pull its centre too, which comes out at −3.64 eV, so neither is given as a value.", "Within 1.5 eV of the Fermi level the density of states, per eV and atom and averaged over about 0.1 eV, is highest (0.80) at the upper end of that range. Within 1.5 eV of the Fermi level it is lowest (0.15) at +0.10 eV.", "The remaining notes are on the crystal's structure and ground state.", "In its magnetic order, a distortion strains the crystal by up to 0.3% and shifts atoms by up to 0.07 Å, which is averaged out in the structure that is given."]}, "run_times": {"this_property": ["Our DFT code, r²SCAN+rVV10 single point with density of states (18 atoms, 150 k-points, 891-point k-mesh for the density of states, spin-polarised): 2.8 min on 16 vCPUs (AMD EPYC)."]}}